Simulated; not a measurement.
{"formula": "YScO2Se", "space_group": "P2_1/m", "property": "point defect", "of": {"defect": "Se vacancy"}, "method": {"name": "DD-RSH-CAM supercell at one k-point, with the atoms held where r²SCAN left them after a search in PBEsol, and corrected for its size", "program": "VASP 6.6.1, with our DFT code for the band gap and the permittivities, and pydefect 0.10.1 for the correction", "known_error": "Seven anion vacancies' levels were 0.2 eV from measured ones on average."}, "notes": ["Charges from +2 to 0 were calculated, in a supercell of 60 atoms whose images lie 10.1 Å apart. There, at one mean-value k-point, away from Γ, VASP relaxed six defect structures with PBEsol, and then, with r²SCAN, the best at each charge that the defect held. A relaxation stops, often at its first step in the second functional, once it is predicted to gain under 4 meV more in the first or 8 meV in the second, and that gain is counted. One that runs out of steps may have up to 50 meV left. The size correction (after Kumagai and Oba) uses a static permittivity of 11 to 21 by axis.", "In our tests on nine oxides of Zn, Cd or main-group metals, DD-RSH-CAM's gap was always wider than the measured one, by 0.7 eV on average. So this gap may be too wide, and levels may lie nearer one edge or both than is given.", "The remaining notes are on the crystal's structure and ground state.", "The gap in r²SCAN is typically 20 to 30% too narrow, by our tests."], "caution": "Some of these results are doubtful; see the notes after them.", "structure": {"cell": {"a": 6.378, "b": 3.935, "c": 7.322, "beta": 110.66}, "sites": [["Y", "2e", 0.1879, 0.25, 0.4343], ["Sc", "2e", 0.1562, 0.25, 0.9269], ["O", "2e", 0.9691, 0.25, 0.1038], ["O", "2e", 0.9861, 0.25, 0.6333], ["Se", "2e", 0.5328, 0.25, 0.2551]], "relaxed_in": "r²SCAN", "starting_structure": "a calculated one from the Alexandria database"}, "values": {"host_band_gap_eV": 3.83, "stable_charges": [2, 1, 0], "further_charges_may_be_stable": true, "transition_levels": [{"charges": "+2/+1", "above_valence_band_eV": 2.02, "below_conduction_band_eV": 1.81}, {"charges": "+1/0", "above_valence_band_eV": 2.75, "below_conduction_band_eV": 1.08}]}, "ground_state": {"method": "r²SCAN", "program": "our DFT code", "energy_above_hull_meV_per_atom": 5, "magnetic_order": "none"}, "notes_on_the_results": {"notes": ["VASP then ran DD-RSH-CAM on three of the defect's structures and on the perfect cell, with the atoms held. Those are the states that were stable in r²SCAN or might become so, and the hybrid hasn't tested any other charge. The valence-band top is the perfect cell's highest level, moved by r²SCAN's step from its k-point to the true top, and the gap of 3.8 eV is DD-RSH-CAM's by our DFT code. DD-RSH-CAM's share of exact exchange falls from 100% at short range to 19% at long range, which is the inverse of the crystal's electronic permittivity, and is half way between at 0.4 Å.", "As the Fermi level rises through the gap, the defect's charge goes from +2 to +1, then 0. (+2/+1) lies 2.02 eV above the valence-band top and 1.81 eV below the conduction-band bottom. (+1/0) lies 2.75 eV above the valence-band top and 1.08 eV below the conduction-band bottom. No negative state was found to be stable in the gap.", "Counting from the valence-band top, the study from r²SCAN's energies, in HSE06's gap of 3.2 eV, has (+2/+1) at 1.60 eV; (+1/0) at 2.35 eV. That puts (+2/+1) 1.65 eV and (+1/0) 0.90 eV below HSE06's conduction-band bottom.", "At a charge of +2, its nearest Sc (at first 2.73 Å away) moves about 0.15 Å outwards, its 3 nearest Y (at first 2.93 to 3.06 Å away) move about 0.15 Å outwards, and its nearest O (at first 3.22 Å away) moves about 0.1 Å inwards. At a charge of +1, with one unpaired electron and 67% of the atoms' spin on three Y and one Sc, its nearest Sc (at first 2.73 Å away) moves by under 0.05 Å on average, its 3 nearest Y (at first 2.93 to 3.06 Å away) move about 0.05 Å outwards, and its nearest O (at first 3.22 Å away) moves about 0.05 Å inwards. At a charge of 0, its nearest Sc (at first 2.73 Å away) moves about 0.05 Å inwards, its 3 nearest Y (at first 2.93 to 3.06 Å away) move by under 0.05 Å on average, and its nearest O (at first 3.22 Å away) moves about 0.05 Å inwards.", "No run was made at a negative charge, since the search stops where PBEsol shows no level of the defect's own for more electrons, so such a state isn't ruled out."]}, "run_times": {"this_property": ["Our DFT code, r²SCAN DFPT permittivity and Born charges with their ground state (10 atoms, 54 k-points, further k-points of its own for the field's response): 19 s on 16 vCPUs (AMD EPYC).", "Our DFT code, RPA@r²SCAN dielectric matrix at one q-point with its ground state (10 atoms, 4 k-points, 717 empty bands, 150 eV screening cutoff): 13 s on 16 vCPUs (AMD EPYC).", "Our DFT code, DD-RSH-CAM single point (10 atoms, 54 k-points): 57 s on 16 vCPUs (AMD EPYC).", "Our DFT code, DD-RSH-CAM's screened stand-in single point with band energies (10 atoms, 54 k-points, bands at 3 k-points): 69 s on 16 vCPUs (AMD EPYC).", "Our DFT code, r²SCAN single point (10 atoms, 54 k-points): 9 s on 4 vCPUs (AMD EPYC).", "Our DFT code, HSE06 single point with band energies (10 atoms, 54 k-points, bands at 3 k-points): 46 s on 16 vCPUs (AMD EPYC).", "Our DFT code, r²SCAN single point with band energies (10 atoms, 120 k-points, bands at 4 k-points): 12 s on 4 vCPUs (AMD EPYC).", "Our DFT code, r²SCAN DFPT Γ-point phonons, permittivity and Born charges with their ground state (10 atoms, 54 k-points, further k-points of its own for the field's response): 26 s on 16 vCPUs (AMD EPYC).", "pydefect, finite-size charge corrections, 8 runs: 2 to 3 s each on 4 vCPUs, summing to 19 s.", "Its runs, timed or not, include those on the perfect crystal, and the semilocal search for the defect's structures."]}}